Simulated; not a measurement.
{"formula": "CaBiO2Cl", "space_group": "P2_1/m", "property": "orbital make-up of the electronic states", "method": {"name": "r²SCAN, with Löwdin's projections of the states", "program": "our DFT code", "known_error": "In our tests on 61 crystals, our DFT code and VASP agreed within 0.05 eV on a centre and 1 point on a share nine times in ten, but another choice of orbitals often changes a share by 10 to 60% of itself, and typically moves a centre by 0.1 eV, or by 0.3 for an early metal's d and 0.7 for a metal's p."}, "notes": ["Our DFT code projects the states on free atoms' orbitals, made orthogonal by Löwdin's method, and our own script averages over energy, so counts and shares are approximate.", "A shell's centre is the mean energy of the middle 80% of its filled states, over all its element's atoms, and its marks are the means around their 10% and 90% points. Its count includes its share of the bonds, so a formally empty shell has one too.", "What a shell has below the lowest energy that is counted, as in the 2s bands of N, O and F, is left out, so its count can be short.", "Energies are from the valence-band top, and states are counted down to −12 eV, or −17 for Bi 6s. A shell may have gaps between its marks, so its centre is a mean and needn't be a level. Weight in a distant band can pull a mark far out, and the centre too.", "The shares of the highest filled and the lowest empty state are means over any states that are degenerate with them. Those within 0.3 eV can differ, since a flatter band nearby can outweigh that state.", "The rest of the states lies in shells that aren't named, such as most elements' outer s, or in no orbital, as between the atoms. Most metals' empty p shells aren't projected on, so their neighbours' counts and shares take in part of that weight.", "The empty d shell of Ca is projected on for the shares, and not for the counts.", "The d shell of Ca is wide enough to take in part of the neighbours' states, so its weight in the filled states can be too high.", "These states are calculated without spin–orbit coupling, which would split Bi 6p.", "The remaining notes are on the crystal's structure and ground state.", "With spin–orbit coupling a gap in r²SCAN is usually too narrow, so it needn't be nearer the real one than the gap without."], "structure": {"cell": {"a": 6.432, "b": 4.106, "c": 7.758, "beta": 104.89}, "sites": [["Ca", "2e", 0.1727, 0.25, 0.4219], ["Bi", "2e", 0.1769, 0.25, 0.9076], ["O", "2e", 0.9725, 0.25, 0.098], ["O", "2e", 0.9906, 0.25, 0.6454], ["Cl", "2e", 0.5593, 0.25, 0.3187]], "relaxed_in": "r²SCAN", "starting_structure": "a calculated one from the Materials Project"}, "values": {"filled_shells": {"Bi 6s": {"electrons_per_atom": 1.7, "centre_eV": -7.98, "lower_mark_eV": -9.5, "upper_mark_eV": -1.1}, "Bi 6p": {"electrons_per_atom": 1.5, "centre_eV": -2.88, "lower_mark_eV": -4.3, "upper_mark_eV": -0.7}, "O 2p": {"electrons_per_atom": 5.1, "centre_eV": -1.81, "lower_mark_eV": -4.5, "upper_mark_eV": -0.6}, "Cl 3p": {"electrons_per_atom": 5.7, "centre_eV": -2.0, "lower_mark_eV": -3.0, "upper_mark_eV": -1.1}}, "shares_within_0.3_eV_of_the_valence_band_top_percent": {"O 2p": 59, "Bi 6s": 13, "Bi 6p": 12, "Cl 3p": 11, "Ca 3d": 2, "the rest": 3}, "shares_within_0.3_eV_of_the_conduction_band_bottom_percent": {"Bi 6p": 63, "O 2p": 10, "Ca 3d": 5, "Cl 3p": 2, "Bi 6s": 1, "the rest": 18}, "shares_of_the_highest_filled_state_percent": {"O 2p": 57, "Bi 6s": 15, "Cl 3p": 13, "Bi 6p": 11, "Ca 3d": 2, "the rest": 2}, "shares_of_the_lowest_empty_state_percent": {"Bi 6p": 66, "O 2p": 9, "Ca 3d": 5, "Cl 3p": 2, "the rest": 19}}, "ground_state": {"method": "r²SCAN", "program": "our DFT code", "energy_above_hull_meV_per_atom": 0, "magnetic_order": "none"}, "notes_on_the_results": {"notes": ["The remaining notes are on the crystal's structure and ground state.", "Without spin–orbit coupling, a wide gap in r²SCAN of an oxide of Bi is typically within about 10% of the measured edge of absorption."]}, "run_times": {"this_property": ["Our DFT code, r²SCAN single point with density of states, 2 runs (10 atoms, 96 k-points, 1,008-point k-mesh for the density of states): 19 to 21 s each on 16 vCPUs (AMD EPYC).", "Of these, the runs added for the analysis of the shells (methods run: r²SCAN) used 5.1 vCPU-minutes.", "Of these, the runs added for the analysis of the band edges (methods run: r²SCAN) used 5.6 vCPU-minutes.", "A calculation may also rest on runs that weren't added for it."]}}